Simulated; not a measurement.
{"fragment": "SiCl4", "formula": "SiCl4", "face": "TaSi₂(10-12)", "about": "Part of a network of reactions for the thermal atomic layer deposition of TaSi2 on itself. The slab was cut from the crystal at rev-vdW-DF2's lattice (a = 4.800, c = 6.586 Å), and is 7.6 Å thick, with its lowest 52% of atoms held and Si outermost. In rev-vdW-DF2 it had the lowest surface energy of 24 endings of 6 low-index faces that aren't polar, each in its smallest cell, at chemical potentials midway between those of the film's equilibria with its two neighbouring solids. In rev-vdW-DF2's tests of this slab with Cl, CO and an adatom, a finer k-mesh than the energies' moved an energy of adsorption by up to 0.009 eV (0.6%), a wider cell (where the site was the same) by 0.01 eV (0.7%), and more held layers by 0.06 eV (3.8%), where the percentages are of those energies' mean size.", "method": "Plane-wave PAW DFT. rev-vdW-DF2 made the structures and vibrations, from starts that learned potentials proposed, and r²SCAN+rVV10, optB88-vdW and RPBE are single points on those structures. optB88-vdW is close kin to rev-vdW-DF2, so their agreement shows little, and RPBE has no dispersion, so it binds large fragments too weakly. A star marks what is adsorbed. Each fragment is alone in its cell on a clean face, where a film that grows is crowded and rough. Energies are electronic, with no zero-point energy unless they say so. The slab is Ta27Si60, with its lowest 45 atoms held, in a cell of 1.53 nm² by 27.5 Å, with a dipole correction. Its k-mesh is 2×2 shifted for structures and 3×3 shifted for energies, which are extrapolated from a Gaussian smearing of 0.2 eV. Each energy had a search for lower electronic states. rev-vdW-DF2's also tested for a magnet, and the other methods have spin only where it found one. Free molecules and solids were relaxed in rev-vdW-DF2 too, in cells and meshes of their own, and each method has one cutoff for them and the slab. Atoms count as bonded within 1.22 times the sum of their covalent radii plus 0.1 Å, and hollows of different stacking aren't told apart. Wavenumbers are with the slab held still, so by the reduced mass the stretch of a bond to one of its atoms is too low, by up to about half where that atom is much the lighter.", "search": "The learned potential PET-MAD relaxed 112 starts, which were made by bringing the free molecule down onto the face, so a form that lies behind a barrier isn't among them. It then tried 96 changes to the lowest. Another learned potential relaxed 144 more starts. DFT relaxed 4 of the proposed structures.", "known_errors": ["Against 9 binding energies of H, O and small molecules on Ru, Rh and Ir, derived from measurements, the mean absolute error was 0.33 eV (29% of the mean size) in rev-vdW-DF2, 0.49 (43%) in r²SCAN+rVV10, 0.33 (29%) in optB88-vdW and 0.29 (25%) in RPBE. In rev-vdW-DF2, all of them were too strong. RPBE's error is mostly that of NH₃ and two alkanes, which it binds too weakly or not at all. In rev-vdW-DF2, 7 differences between them of over 0.2 eV (0.61 on average) were 25% off, and 100% had the right sign. So rev-vdW-DF2 missed our pass mark (0.2 eV and 25%, with differences under 50% off and 85% right in sign). Trends between faces are barely tested. No measured case had a halogen, a precursor or a large ligand, or was on Mo or a compound.", "A random 75 early fragments were searched again, about three times as hard and from another seed. In rev-vdW-DF2 that found a state over 0.1 eV lower (3% of a mean formation energy) in 6 of them, by at most 0.8 eV. The larger ones among them had had about 50 to 65 starts on PET-MAD, where later ones have 112."], "adsorption_energy_eV": {"reaction": "SiCl4(g) → SiCl4*", "rev-vdW-DF2": -0.41, "r²SCAN+rVV10": -0.42, "optB88-vdW": -0.52, "RPBE": 0.22, "range": "0.74 eV, 189% of their mean size (0.11 eV without RPBE)", "signs": "differ, but only by RPBE's"}, "formation_energy_eV": {"reaction": "4 HCl(g) + SiH4(g) → SiCl4* + 4 H2(g)", "rev-vdW-DF2": -3.57, "r²SCAN+rVV10": -3.75, "optB88-vdW": -3.78, "RPBE": -2.53, "range": "1.25 eV, 37% of their mean size (0.21 eV without RPBE)", "signs": "agree"}, "desorption": {"about": "Whole, by detailed balance with an ideal gas, assuming that every collision sticks with no barrier, on 15 sites a nm². It may react sooner. The adsorbate's atoms vibrate harmonically on a rigid slab, with imaginary modes and those under 50 cm⁻¹ raised to that, which understates the entropy of what is loosely bound.", "°C": [200, 300, 400], "rev-vdW-DF2_zero_point_change_on_adsorbing_eV": 0.02, "free_energy_of_adsorption_at_10_Pa_eV": {"rev-vdW-DF2": [0.76, 0.99, 1.22], "r²SCAN+rVV10": [0.75, 0.98, 1.21], "optB88-vdW": [0.65, 0.88, 1.11]}, "log10_rate_constant_per_s": {"rev-vdW-DF2": [11.9, 12.5, 12.8], "r²SCAN+rVV10": [11.8, 12.4, 12.8], "optB88-vdW": [10.7, 11.5, 12.0], "range": [1.2, 1.0, 0.8]}, "unbound_at_this_structure_or_too_weakly_bound_for_a_rate_in": ["RPBE"]}, "in_rev-vdW-DF2": {"bonded": "no bond to the slab", "bonds_to_the_slab_Å": "none, and the nearest contact is 3.69 Å", "own_bonds_Å": {"Cl1–Si2": 2.03, "Si2–Cl3": 2.04, "Si2–Cl4": 2.04, "Si2–Cl5": 2.04}, "bader_charge_e": -0.05, "bader_charges_e": {"Cl1": -0.71, "Si2": 2.86, "Cl3": -0.73, "Cl4": -0.73, "Cl5": -0.73}, "work_function_eV": {"clean": 4.94, "with_it": 4.85}, "largest_move_of_a_slab_atom_Å": 0.02, "wavenumbers_cm-1": "5 11 20 29 33 36 139 140 205 206 207 394 576 580 594", "structure_Å": "Cl1 0.00 0.00 5.63; Si2 -0.05 0.17 3.61; Cl3 -1.69 1.23 3.04; Cl4 -0.11 -1.68 2.76; Cl5 1.63 1.14 2.97"}, "run_times": ["a search for a fragment's poses with the learned potential PET-MAD (92 atoms): 596 s on 16 vCPUs (AMD EPYC).", "relaxations with a learned potential, and not DFT (92 atoms): 22 s on one shared H100.", "rev-vdW-DF2 relaxation of a slab, 5 runs (87 to 92 atoms): 36 to 414 s each on 16 vCPUs (AMD EPYC).", "rev-vdW-DF2 single point on a slab, with a search for lower electronic states, 3 runs (87 to 92 atoms): 43 to 578 s each on 16 vCPUs (AMD EPYC).", "r²SCAN+rVV10 single point on a slab, with a search for lower electronic states, 2 runs (87 to 92 atoms): 309 to 324 s each on 16 vCPUs (AMD EPYC).", "optB88-vdW single point on a slab, with a search for lower electronic states, 2 runs (87 to 92 atoms): 94 to 106 s each on 16 vCPUs (AMD EPYC).", "RPBE single point on a slab, with a search for lower electronic states, 2 runs (87 to 92 atoms): 67 to 103 s each on 16 vCPUs (AMD EPYC).", "rev-vdW-DF2 force constants of an adsorbate by finite differences in the DFT code (92 atoms): 923 s on 16 vCPUs (AMD EPYC)."]}